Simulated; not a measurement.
{"formula": "YbPdSn", "space_group": "Pnma", "property": "electric field gradients and quadrupole couplings", "method": {"name": "r²SCAN", "program": "our DFT code", "known_error": "In our tests on 74 crystals, 83 quadrupole couplings of various elements lay typically 10% from the measured ones, and within 25% four times in five, though small ones can be far off."}, "notes": ["The gradients are for atoms at rest. Vzz is the tensor's principal value of largest size. A coupling is the size of eQVzz/h, for the isotope's tabulated quadrupole moment Q (Stone, IAEA, INDC(NDS)-0833, 2021).", "Spin–orbit coupling is left out, which can move the gradients at and beside Yb and Sn. In our tests it moved some heavy elements' by next to nothing, and Bi's in Bi₂Se₃ by over half.", "The gradient at Pd is what is left of large parts that cancel. In our repeats of gradients over 0.3 × 10²¹ V/m² that passed our other checks, our DFT code's and VASP's sizes differed by over a quarter at 3 of 36 sites of Pd and 12 of 55 of Pt.", "The remaining notes are on the crystal's structure and ground state.", "r²SCAN binds trivalent Yb too weakly, by about 0.6 eV for each Yb atom beyond its usual error, and divalent YbCl₂ by 0.4, in our tests against measurement. It also puts Yb's filled 4f levels too high, which narrows the gap of a compound of divalent Yb or closes it."], "caution": "Some of these results are doubtful; see the notes after them.", "values": {"sites": {"Yb": {"Vzz_1e21_V_per_m2": null}, "Pd": {"Vzz_1e21_V_per_m2": 7.06, "asymmetry": 0.25, "Vzz_axis": "at 84° to its shortest bond (to Sn)", "isotope": "105Pd", "quadrupole_coupling_size_MHz": 113, "highest_NQR_line_MHz": 33.4}, "Sn": {"Vzz_1e21_V_per_m2": 13.5, "asymmetry": 0.2}}}, "structure": {"cell": {"a": 7.197, "b": 4.629, "c": 7.928}, "sites": [["Yb", "4c", 0.015, 0.25, 0.1979], ["Pd", "4c", 0.2907, 0.25, 0.9075], ["Sn", "4c", 0.1824, 0.25, 0.5814]], "relaxed_in": "r²SCAN", "starting_structure": "a calculated one from the Materials Project"}, "ground_state": {"method": "r²SCAN", "program": "our DFT code", "energy_above_hull_meV_per_atom": 0, "magnetic_order": "none"}, "notes_on_the_results": {"notes": ["In 10²¹ V/m², Vzz comes out as +4.08 (asymmetry 0.42) at Yb. That isn't given as a value, since the f shell may be partly filled, and this calculation can't be relied on for which of its orbitals are filled.", "By Löwdin's projections, Pd's d orbitals hold 9.32 electrons, and dxy + dx²−y² − (dxz + dyz)/2 − dz² is −0.02, with z along the axis of Vzz. These counts move charge from anions to cations, so they compare only between sites with like neighbours, and to about 0.03 electron. A positive imbalance makes Vzz more positive, but uneven p orbitals, which aren't counted, often outweigh it.", "At Sn, a coarser mesh of k-points may change the gradient by up to a quarter, or by 0.04 × 10²¹ V/m² where it is small.", "The remaining notes are on the crystal's structure and ground state.", "Learned potentials relaxed some other structures of this formula and put them higher, and DFT didn't calculate them, so one may still be lower.", "Spin–orbit coupling takes the ground state's density of states at the Fermi level from 0.91 to 2.14 per eV per atom. So large a change may come from a sharp peak, and is then unreliable."]}, "run_times": {"this_property": ["Our DFT code, r²SCAN single point with electric field gradients, 2 runs (12 atoms): 21 s (350 k-points) and 38 s (672 k-points) on 16 vCPUs (AMD EPYC).", "Our DFT code, r²SCAN single point (12 atoms, 350 k-points): 19 s on 16 vCPUs (AMD EPYC).", "Together these used 21 vCPU-minutes."]}}